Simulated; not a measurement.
{"series": "Ions by the loss of acac from Ru(acac)2(CO)ₙ, in the gas", "what_changes": "the number of CO ligands, n", "about": "These values are gathered from the members' own records, and the series may have further members that aren't given here. A pair of members is compared in the methods that have both. The methods disagree on it if two put it in opposite orders, each by more than any stated margin, and it's otherwise too close to tell if one is within that margin. Signs are counted likewise. A percentage is null where the mean size is within the margin. Agreement between methods doesn't show that they're right.", "quantities": [{"quantity": "the threshold at 0 K of dissociative attachment, with the electron on what is lost, in eV", "methods_and_checks": ["A threshold is the least energy that an electron has to bring for the parts at rest, with no barrier or resonance calculated, and a negative one means that the step gives out energy. Single points in PySCF, in a triple-zeta basis with diffuse functions (quadruple zeta for CCSD(T)), on ωB97X-D3(BJ) structures, with a shared spin–orbit shift and, unless the value is vertical, zero-point energy. A member may never have been made. Each ion has the lowest form that any start reached. Other isomers weren't searched for, and may lie lower. Thresholds of attachment aren't checked against measurements."], "members": [{"member": "e⁻ + Ru(acac)2 → Ru(acac) + acac⁻", "note": "The quartet of Ru(acac) lies too close to its doublet to be sure of its spin.", "ωB97M-V": 1.71, "PBE0-D3(BJ)": 1.85, "r²SCAN-D4": 2.04, "B2GP-PLYP-D3(BJ)": 1.88}, {"member": "e⁻ + Ru(acac)2(CO) → Ru(acac)(CO) + acac⁻", "ωB97M-V": 1.0, "PBE0-D3(BJ)": 1.04, "r²SCAN-D4": 1.17, "B2GP-PLYP-D3(BJ)": 1.17}, {"member": "e⁻ + Ru(acac)2(CO)2 → Ru(acac)(CO)2 + acac⁻", "ωB97M-V": 0.48, "PBE0-D3(BJ)": 0.36, "r²SCAN-D4": 0.57, "B2GP-PLYP-D3(BJ)": 0.43}], "agreement": {"margin": 0.05, "all methods": {"on_each_member's_sign": {"agree": 3, "disagree": 0}, "on_each_pair's_order": {"agree": 3, "disagree": 0}}, "PBE0-D3(BJ) against ωB97M-V": {"on_each_member's_sign": {"agree": 3, "disagree": 0}, "on_each_pair's_order": {"agree": 3, "disagree": 0}, "mean_difference": 0.02, "mean_absolute_difference_as_percent_of_the_mean_size": 9.4, "mean_absolute_difference_in_changes_between_members_as_percent_of_their_mean_size": 21.1}, "r²SCAN-D4 against ωB97M-V": {"on_each_member's_sign": {"agree": 3, "disagree": 0}, "on_each_pair's_order": {"agree": 3, "disagree": 0}, "mean_difference": 0.197, "mean_absolute_difference_as_percent_of_the_mean_size": 18.5, "mean_absolute_difference_in_changes_between_members_as_percent_of_their_mean_size": 19.5}, "B2GP-PLYP-D3(BJ) against ωB97M-V": {"on_each_member's_sign": {"agree": 3, "disagree": 0}, "on_each_pair's_order": {"agree": 3, "disagree": 0}, "mean_difference": 0.0967, "mean_absolute_difference_as_percent_of_the_mean_size": 12.2, "mean_absolute_difference_in_changes_between_members_as_percent_of_their_mean_size": 17.9}}}, {"quantity": "the threshold at 0 K of dissociative ionisation, in eV", "methods_and_checks": ["A threshold is the least energy that an electron has to bring for the parts at rest, with no barrier or resonance calculated, and a negative one means that the step gives out energy. Single points in PySCF, in a triple-zeta basis with diffuse functions (quadruple zeta for CCSD(T)), on ωB97X-D3(BJ) structures, with a shared spin–orbit shift and, unless the value is vertical, zero-point energy. A member may never have been made. Each ion has the lowest form that any start reached. Other isomers weren't searched for, and may lie lower. The check that follows covers only the members that are marked as within it. On 16 measured thresholds of dissociative ionisation (of halomethanes, three hydrides and three carbonyls), ωB97M-V is off by a mean of 0.25 eV (2.1%), which passes the limit of 3% that was set beforehand, as do its trends."], "members": [{"member": "e⁻ + Ru(acac)2 → Ru(acac)⁺ + acac + 2 e⁻", "ωB97M-V": 10.96, "PBE0-D3(BJ)": 10.93, "r²SCAN-D4": 11.12, "B2GP-PLYP-D3(BJ)": 11.18}, {"member": "e⁻ + Ru(acac)2(CO) → Ru(acac)(CO)⁺ + acac + 2 e⁻", "ωB97M-V": 10.82, "PBE0-D3(BJ)": 10.85, "r²SCAN-D4": 10.96, "B2GP-PLYP-D3(BJ)": 11.2}, {"member": "e⁻ + Ru(acac)2(CO)2 → Ru(acac)(CO)2⁺ + acac + 2 e⁻", "ωB97M-V": 10.68, "PBE0-D3(BJ)": 10.6, "r²SCAN-D4": 10.8, "B2GP-PLYP-D3(BJ)": 10.95}], "agreement": {"margin": 0.05, "all methods": {"on_each_member's_sign": {"agree": 3, "disagree": 0}, "on_each_pair's_order": {"agree": 2, "disagree": 0, "too_close_to_tell": 1}}, "PBE0-D3(BJ) against ωB97M-V": {"on_each_member's_sign": {"agree": 3, "disagree": 0}, "on_each_pair's_order": {"agree": 3, "disagree": 0}, "mean_difference": -0.0267, "mean_absolute_difference_as_percent_of_the_mean_size": 0.4, "mean_absolute_difference_in_changes_between_members_as_percent_of_their_mean_size": 39.3}, "r²SCAN-D4 against ωB97M-V": {"on_each_member's_sign": {"agree": 3, "disagree": 0}, "on_each_pair's_order": {"agree": 3, "disagree": 0}, "mean_difference": 0.14, "mean_absolute_difference_as_percent_of_the_mean_size": 1.3, "mean_absolute_difference_in_changes_between_members_as_percent_of_their_mean_size": 14.3}, "B2GP-PLYP-D3(BJ) against ωB97M-V": {"on_each_member's_sign": {"agree": 3, "disagree": 0}, "on_each_pair's_order": {"agree": 2, "disagree": 0, "too_close_to_tell": 1}, "mean_difference": 0.29, "mean_absolute_difference_as_percent_of_the_mean_size": 2.7, "mean_absolute_difference_in_changes_between_members_as_percent_of_their_mean_size": 57.1}}}, {"quantity": "the threshold at 0 K of dissociative attachment, with the electron on what remains, in eV", "methods_and_checks": ["A threshold is the least energy that an electron has to bring for the parts at rest, with no barrier or resonance calculated, and a negative one means that the step gives out energy. Single points in PySCF, in a triple-zeta basis with diffuse functions (quadruple zeta for CCSD(T)), on ωB97X-D3(BJ) structures, with a shared spin–orbit shift and, unless the value is vertical, zero-point energy. A member may never have been made. Each ion has the lowest form that any start reached. Other isomers weren't searched for, and may lie lower. Thresholds of attachment aren't checked against measurements."], "members": [{"member": "e⁻ + Ru(acac)2 → Ru(acac)⁻ + acac", "ωB97M-V": 3.88, "PBE0-D3(BJ)": 3.84, "r²SCAN-D4": 3.94, "B2GP-PLYP-D3(BJ)": 4.0}, {"member": "e⁻ + Ru(acac)2(CO) → Ru(acac)(CO)⁻ + acac", "note": "The singlet of Ru(acac)(CO)⁻ lies too close to its triplet to be sure of its spin.", "ωB97M-V": 2.6, "PBE0-D3(BJ)": 2.55, "r²SCAN-D4": 2.57, "B2GP-PLYP-D3(BJ)": 2.55}, {"member": "e⁻ + Ru(acac)2(CO)2 → Ru(acac)(CO)2⁻ + acac", "ωB97M-V": 1.45, "PBE0-D3(BJ)": 1.21, "r²SCAN-D4": 1.29, "B2GP-PLYP-D3(BJ)": 0.85}], "agreement": {"margin": 0.05, "all methods": {"on_each_member's_sign": {"agree": 3, "disagree": 0}, "on_each_pair's_order": {"agree": 3, "disagree": 0}}, "PBE0-D3(BJ) against ωB97M-V": {"on_each_member's_sign": {"agree": 3, "disagree": 0}, "on_each_pair's_order": {"agree": 3, "disagree": 0}, "mean_difference": -0.11, "mean_absolute_difference_as_percent_of_the_mean_size": 4.2, "mean_absolute_difference_in_changes_between_members_as_percent_of_their_mean_size": 8.2}, "r²SCAN-D4 against ωB97M-V": {"on_each_member's_sign": {"agree": 3, "disagree": 0}, "on_each_pair's_order": {"agree": 3, "disagree": 0}, "mean_difference": -0.0433, "mean_absolute_difference_as_percent_of_the_mean_size": 3.2, "mean_absolute_difference_in_changes_between_members_as_percent_of_their_mean_size": 9.1}, "B2GP-PLYP-D3(BJ) against ωB97M-V": {"on_each_member's_sign": {"agree": 3, "disagree": 0}, "on_each_pair's_order": {"agree": 3, "disagree": 0}, "mean_difference": -0.177, "mean_absolute_difference_as_percent_of_the_mean_size": 9.7, "mean_absolute_difference_in_changes_between_members_as_percent_of_their_mean_size": 29.6}}}]}